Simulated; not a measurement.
{"formula": "InSeS", "space_group": "P2_1/c", "property": "Bader charges", "method": {"name": "r²SCAN+rVV10, with Bader's analysis of the density", "program": "our DFT code", "known_error": "In our tests on over 100 crystals, our DFT code's and VASP's mean charges of an element differed by 0.01 e in the median, and by about 0.3 e at most, in perchlorates, where our DFT code's match a calculation with all the electrons."}, "notes": ["A Bader charge is not an oxidation state: in a salt it's usually smaller, and in an alloy it also counts how the atoms share the space.", "Our own script averages the atoms' charges, and gives any maximum of the density on a bond between two like atoms of a non-metal or metalloid to those atoms.", "The remaining notes are on the crystal's structure and ground state.", "The gap in r²SCAN+rVV10 is typically 20 to 30% too narrow, by our tests."], "structure": {"cell": {"a": 5.402, "b": 8.576, "c": 6.69, "beta": 91.77}, "sites": [["In", "4e", 0.0271, 0.0781, 0.2452], ["Se", "4e", 0.3508, 0.5966, 0.5383], ["S", "4e", 0.1678, 0.1604, 0.5877]], "relaxed_in": "r²SCAN+rVV10", "starting_structure": "a calculated one from the Alexandria database"}, "values": {"mean_charges_e": {"In": 1.3, "Se": -0.38, "S": -0.92}, "mean_basin_volumes_Å3": {"In": 17.8, "Se": 30.1, "S": 29.5}}, "ground_state": {"method": "r²SCAN+rVV10", "program": "our DFT code", "energy_above_hull_meV_per_atom": 94, "magnetic_order": "none"}, "run_times": {"this_property": ["Our DFT code, r²SCAN+rVV10 single point with Bader charges (12 atoms, 120 k-points): 10 s on 16 vCPUs (AMD EPYC)."]}}